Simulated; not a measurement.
{"series": "Fluorite oxides with 4 Gd on cation sites and 4 F on anion sites, in a cell of 32 formula units, stress-free", "what_changes": "the host", "about": "These values are gathered from the members' own records, and the series may have further members that aren't given here. A pair of members is compared in the methods that have both. The methods disagree on it if two put it in opposite orders, each by more than any stated margin, and it's otherwise too close to tell if one is within that margin. Signs are counted likewise. A percentage is null where the mean size is within the margin. Agreement between methods doesn't show that they're right.", "quantities": [{"quantity": "the monoclinic (P2₁/c) phase's energy over the polar phase's, in meV per formula unit"}, {"quantity": "the tetragonal (P4₂/nmc) phase's energy over the polar phase's, in meV per formula unit"}, {"quantity": "the polar phase's gap, in eV", "methods_and_checks": ["DFT, from structures that the learned potential PET-MAD proposed. Each semilocal functional has its own relaxations, and any other method is a single point on those of r²SCAN+rVV10. The gap counts a defect's level. The nearest checks against measurements follow. The HSE06 gap, against a film of Hf0.5Zr0.5O2: 6% too high on 1 value (mark 10%). This met our marks."], "members": [{"member": "Hf0.5Zr0.5O2", "r²SCAN+rVV10": 4.55, "r²SCAN": 4.55, "PBEsol": 4.02, "LDA": 4.03, "HSE06": 5.69}, {"member": "HfO2", "r²SCAN+rVV10": 4.88, "r²SCAN": 4.89, "PBEsol": 4.31, "LDA": 4.29, "HSE06": 6.05}, {"member": "ZrO2", "r²SCAN+rVV10": 4.38, "r²SCAN": 4.38, "PBEsol": 3.86, "LDA": 3.87, "HSE06": 5.5}], "agreement": {"margin": 0.03, "all methods": {"on_each_member's_sign": {"agree": 3, "disagree": 0}, "on_each_pair's_order": {"agree": 3, "disagree": 0}}, "r²SCAN against r²SCAN+rVV10": {"on_each_member's_sign": {"agree": 3, "disagree": 0}, "on_each_pair's_order": {"agree": 3, "disagree": 0}, "mean_difference": 0.00333, "mean_absolute_difference_as_percent_of_the_mean_size": 0.1, "mean_absolute_difference_in_changes_between_members_as_percent_of_their_mean_size": 2.0}, "PBEsol against r²SCAN+rVV10": {"on_each_member's_sign": {"agree": 3, "disagree": 0}, "on_each_pair's_order": {"agree": 3, "disagree": 0}, "mean_difference": -0.54, "mean_absolute_difference_as_percent_of_the_mean_size": 11.7, "mean_absolute_difference_in_changes_between_members_as_percent_of_their_mean_size": 10.0}, "LDA against r²SCAN+rVV10": {"on_each_member's_sign": {"agree": 3, "disagree": 0}, "on_each_pair's_order": {"agree": 3, "disagree": 0}, "mean_difference": -0.54, "mean_absolute_difference_as_percent_of_the_mean_size": 11.7, "mean_absolute_difference_in_changes_between_members_as_percent_of_their_mean_size": 16.0}, "HSE06 against r²SCAN+rVV10": {"on_each_member's_sign": {"agree": 3, "disagree": 0}, "on_each_pair's_order": {"agree": 3, "disagree": 0}, "mean_difference": 1.14, "mean_absolute_difference_as_percent_of_the_mean_size": 24.8, "mean_absolute_difference_in_changes_between_members_as_percent_of_their_mean_size": 10.0}}}, {"quantity": "the barrier to uniform reversal by the tetragonal structure, in meV per formula unit"}, {"quantity": "the barrier to uniform reversal across the cation planes, in meV per formula unit"}, {"quantity": "the barrier on the lowest free path found, in meV per formula unit"}, {"quantity": "the polarisation that reverses by the tetragonal structure, in μC/cm²", "methods_and_checks": ["DFT, from structures that the learned potential PET-MAD proposed. Each semilocal functional has its own relaxations, and any other method is a single point on those of r²SCAN+rVV10. The nearest checks against measurements follow, for r²SCAN+rVV10. The polarisation by the tetragonal route, against spontaneous ones inferred from Y-doped HfO2 films: 12% off on 3 values (mark 20%). This met our marks. That polarisation, against √3 times the remanent one of (111) HfO2 films with Ce, Y or Zr: 2.1 times as large on 5 values (mark 20%); the changes are 46% off; 2 of 2 go the right way. This missed our marks. A remanent value counts only the part of a film that is polar and switches."], "members": [{"member": "Hf0.5Zr0.5O2", "r²SCAN+rVV10": 47.0, "r²SCAN": 45.3, "PBEsol": 47.3, "LDA": 49.1}, {"member": "HfO2", "r²SCAN+rVV10": 47.8, "r²SCAN": 46.2, "PBEsol": 48.0, "LDA": 49.9}, {"member": "ZrO2", "r²SCAN+rVV10": 46.8, "r²SCAN": 45.1, "PBEsol": 47.4, "LDA": 48.8}], "agreement": {"margin": 0.3, "all methods": {"on_each_member's_sign": {"agree": 3, "disagree": 0}, "on_each_pair's_order": {"agree": 2, "disagree": 0, "too_close_to_tell": 1}}, "r²SCAN against r²SCAN+rVV10": {"on_each_member's_sign": {"agree": 3, "disagree": 0}, "on_each_pair's_order": {"agree": 2, "disagree": 0, "too_close_to_tell": 1}, "mean_difference": -1.67, "mean_absolute_difference_as_percent_of_the_mean_size": 3.5, "mean_absolute_difference_in_changes_between_members_as_percent_of_their_mean_size": 10.0}, "PBEsol against r²SCAN+rVV10": {"on_each_member's_sign": {"agree": 3, "disagree": 0}, "on_each_pair's_order": {"agree": 2, "disagree": 0, "too_close_to_tell": 1}, "mean_difference": 0.367, "mean_absolute_difference_as_percent_of_the_mean_size": 0.8, "mean_absolute_difference_in_changes_between_members_as_percent_of_their_mean_size": 40.0}, "LDA against r²SCAN+rVV10": {"on_each_member's_sign": {"agree": 3, "disagree": 0}, "on_each_pair's_order": {"agree": 2, "disagree": 0, "too_close_to_tell": 1}, "mean_difference": 2.07, "mean_absolute_difference_as_percent_of_the_mean_size": 4.4, "mean_absolute_difference_in_changes_between_members_as_percent_of_their_mean_size": 10.0}}}, {"quantity": "the polarisation that reverses across the cation planes, in μC/cm²", "methods_and_checks": ["DFT, from structures that the learned potential PET-MAD proposed. Each semilocal functional has its own relaxations, and any other method is a single point on those of r²SCAN+rVV10. The nearest checks against measurements follow, for r²SCAN+rVV10. The polarisation by the tetragonal route, against spontaneous ones inferred from Y-doped HfO2 films: 12% off on 3 values (mark 20%). This met our marks. That polarisation, against √3 times the remanent one of (111) HfO2 films with Ce, Y or Zr: 2.1 times as large on 5 values (mark 20%); the changes are 46% off; 2 of 2 go the right way. This missed our marks. A remanent value counts only the part of a film that is polar and switches."], "members": [{"member": "Hf0.5Zr0.5O2", "r²SCAN+rVV10": 64.0, "r²SCAN": 65.1, "PBEsol": 64.1, "LDA": 64.2}, {"member": "HfO2", "r²SCAN+rVV10": 63.3, "r²SCAN": 64.3, "PBEsol": 63.4, "LDA": 63.5}, {"member": "ZrO2", "r²SCAN+rVV10": 63.1, "r²SCAN": 64.3, "PBEsol": 63.2, "LDA": 63.4}], "agreement": {"margin": 0.3, "all methods": {"on_each_member's_sign": {"agree": 3, "disagree": 0}, "on_each_pair's_order": {"agree": 2, "disagree": 0, "too_close_to_tell": 1}}, "r²SCAN against r²SCAN+rVV10": {"on_each_member's_sign": {"agree": 3, "disagree": 0}, "on_each_pair's_order": {"agree": 2, "disagree": 0, "too_close_to_tell": 1}, "mean_difference": 1.1, "mean_absolute_difference_as_percent_of_the_mean_size": 1.7, "mean_absolute_difference_in_changes_between_members_as_percent_of_their_mean_size": 22.2}, "PBEsol against r²SCAN+rVV10": {"on_each_member's_sign": {"agree": 3, "disagree": 0}, "on_each_pair's_order": {"agree": 2, "disagree": 0, "too_close_to_tell": 1}, "mean_difference": 0.1, "mean_absolute_difference_as_percent_of_the_mean_size": 0.2, "mean_absolute_difference_in_changes_between_members_as_percent_of_their_mean_size": 0.0}, "LDA against r²SCAN+rVV10": {"on_each_member's_sign": {"agree": 3, "disagree": 0}, "on_each_pair's_order": {"agree": 2, "disagree": 0, "too_close_to_tell": 1}, "mean_difference": 0.233, "mean_absolute_difference_as_percent_of_the_mean_size": 0.4, "mean_absolute_difference_in_changes_between_members_as_percent_of_their_mean_size": 11.1}}}]}